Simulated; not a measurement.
{"formula": "Pd4Cu3Al", "space_group": "I4/mmm", "property": "orbital make-up of the electronic states", "method": {"name": "r²SCAN, with Löwdin's projections of the states", "program": "our DFT code", "known_error": "In our tests on 61 crystals, our DFT code and VASP agreed within 0.05 eV on a centre and 1 point on a share nine times in ten, but another choice of orbitals often changes a share by 10 to 60% of itself, and typically moves a centre by 0.1 eV, or by 0.3 for an early metal's d and 0.7 for a metal's p."}, "notes": ["Our DFT code projects the states on free atoms' orbitals, made orthogonal by Löwdin's method, and our own script averages over energy, so counts and shares are approximate.", "A shell's centre is the mean energy of the middle 80% of its filled states, over all its element's atoms, and its marks are the means around their 10% and 90% points. Its count includes its share of the bonds, so a formally empty shell has one too.", "Energies are from the Fermi level, and states are counted down to −12 eV, or −17 for Al 3p. A shell may have gaps between its marks, so its centre is a mean and needn't be a level. Weight in a distant band can pull a mark far out, and the centre too.", "Densities of states are of both spins, and are converged to about 5%, except beside narrow peaks and in dips. Those at the Fermi level are averaged over about 0.1 eV, so beside a steep edge they take in its tail.", "The rest of the states lies in shells that aren't named, such as most elements' outer s, or in no orbital, as between the atoms. Most metals' empty p shells aren't projected on, so their neighbours' counts and shares take in part of that weight."], "structure": {"cell": {"a": 4.232, "c": 11.912}, "sites": [["Pd", "8g", 0, 0.5, 0.1237], ["Cu", "2a", 0, 0, 0], ["Cu", "4e", 0, 0, 0.2484], ["Al", "2b", 0, 0, 0.5]], "relaxed_in": "r²SCAN", "starting_structure": "a calculated one from the Alexandria database"}, "values": {"filled_shells": {"Pd 4d": {"electrons_per_atom": 9.4, "centre_eV": -3.32, "lower_mark_eV": -5.2, "upper_mark_eV": -1.3}, "Cu 3d": {"electrons_per_atom": 9.8, "centre_eV": -2.37, "lower_mark_eV": -4.2, "upper_mark_eV": -1.2}, "Al 3p": {"electrons_per_atom": 2.1, "centre_eV": -4.27, "lower_mark_eV": -6.4, "upper_mark_eV": -1.0}}, "states_at_the_fermi_level_per_eV_per_atom": 0.24, "mean_states_per_eV_per_atom_in_ranges_from_the_fermi_level": {"−1.5 to 0 eV": 0.96, "−0.3 to 0 eV": 0.19, "0 to 0.3 eV": 0.28, "0 to 1.5 eV": 0.31}, "shares_at_the_fermi_level_percent": {"Pd 4d": 31, "Cu 3d": 20, "Al 3p": 19, "the rest": 30}, "states_at_the_fermi_level_per_eV_per_atom_of_its_element": {"Pd 4d": 0.15, "Cu 3d": 0.13, "Al 3p": 0.36}}, "ground_state": {"method": "r²SCAN", "program": "our DFT code", "energy_above_hull_meV_per_atom": 0, "magnetic_order": "none"}, "notes_on_the_results": {"notes": ["Within 1.5 eV of the Fermi level the density of states, per eV and atom and averaged over about 0.1 eV, is highest (2.33) at the lower end of that range. Within 1.5 eV of the Fermi level it is lowest (0.16) at −0.40 eV."]}, "run_times": {"this_property": ["Our DFT code, r²SCAN single point with density of states (8 atoms, 9×9×9 k-mesh, 17×17×17 k-mesh for the density of states): 16 s on 16 vCPUs (AMD EPYC)."]}}